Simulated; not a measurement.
{"formula": "Sr2BN2Cl", "space_group": "Pnma", "property": "elastic stiffness", "method": {"name": "r²SCAN, from the stresses under strains of about 1% with the atoms relaxed, at 0 K", "program": "dft", "known_error": "In our tests of r²SCAN on semiconductors and insulators without moments, the bulk modulus was typically 6% from the measured one (167 crystals), and the shear modulus 4%, mostly too high (57)."}, "notes": ["The constants are the independent ones, in Voigt's notation, with x along a and y in the plane of a and b.", "The first three moduli are a polycrystal's, as Hill's means of Reuss's and Voigt's bounds, and they give the sound speeds and the Debye temperature. The hydrostatic bulk modulus is a single crystal's, in the limit of zero pressure. The minimum conductivity is Cahill's estimate of what vibrations alone would carry in the same solid fully disordered, at high temperature, and isn't the crystal's.", "An elastically stable crystal can still have unstable vibrations.", "The remaining notes are on the crystal's structure and ground state.", "The gap in r²SCAN is typically 20 to 30% too narrow, by our tests."], "values": {"bulk_modulus_GPa": 57.0, "shear_modulus_GPa": 19.9, "young_modulus_GPa": 53.5, "poisson_ratio": 0.34, "elastically_stable": true, "elastic_constants_GPa": {"C11": 81.2, "C12": 37.7, "C13": 54.1, "C22": 84.7, "C23": 39.4, "C33": 86.9, "C44": 24.0, "C55": 14.3, "C66": 23.9}, "density_g_per_cm3": 3.46, "hydrostatic_bulk_modulus_GPa": 56.8, "bulk_modulus_bounds_GPa": [56.8, 57.2], "shear_modulus_bounds_GPa": [19.3, 20.5], "universal_anisotropy_index": 0.34, "bulk_over_shear_modulus": 2.87, "young_moduli_along_x_y_z_GPa": [44.9, 63.2, 47.8], "linear_compressibilities_along_x_y_z_per_TPa": [6.0, 7.0, 4.6], "longitudinal_sound_speed_km_per_s": 4.91, "transverse_sound_speed_km_per_s": 2.4, "mean_sound_speed_km_per_s": 2.69, "debye_temperature_K": 296, "minimum_lattice_thermal_conductivity_W_per_m_K": 0.73}, "measured": ["Measured on Sr2(BN2)Cl (orthorhombic): density 3.48 g/cm³ (X-ray density).", "Measured on Sr2(BN2)Cl (orthorhombic): density 3.501 g/cm³ (X-ray density)."], "structure": {"cell": {"a": 12.43, "b": 4.177, "c": 9.222}, "sites": [["Sr", "4c", 0.0876, 0.25, 0.1171], ["Sr", "4c", 0.1703, 0.25, 0.5596], ["B", "4c", 0.3338, 0.25, 0.3285], ["N", "4c", 0.2856, 0.25, 0.199], ["N", "4c", 0.3773, 0.25, 0.4624], ["Cl", "4c", 0.4376, 0.25, 0.8549]], "relaxed_in": "r²SCAN", "starting_structure": "a measured one from the Crystallography Open Database"}, "ground_state": {"method": "r²SCAN", "program": "dft", "energy_above_hull_meV_per_atom": 0, "magnetic_order": "none"}, "run_times": {"this_property": ["r²SCAN relaxation in a fixed cell for the elastic constants, 7 runs (24 atoms, 48 k-points): from 37 s (2 steps) to 1.9 min (4 steps) on 4 vCPUs (Intel Xeon), summing to 9.2 min."]}}